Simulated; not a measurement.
{"formula": "Pb2NpS4", "space_group": "Pbam", "property": "orbital make-up of the electronic states", "method": {"name": "r²SCAN+rVV10, with Löwdin's projections of the states", "program": "our DFT code", "known_error": "In our tests on 61 crystals, our DFT code and VASP agreed within 0.05 eV on a centre and 1 point on a share nine times in ten, but another choice of orbitals often changes a share by 10 to 60% of itself, and typically moves a centre by 0.1 eV, or by 0.3 for an early metal's d and 0.7 for a metal's p."}, "notes": ["Our DFT code projects the states on free atoms' orbitals, made orthogonal by Löwdin's method, and our own script averages over energy, so counts and shares are approximate.", "A shell's centre is the mean energy of the middle 80% of its filled states, over all its element's atoms, and its marks are the means around their 10% and 90% points. Its count includes its share of the bonds, so a formally empty shell has one too.", "Energies are from the valence-band top, and states are counted down to −12 eV, or −17 for Pb 6s, Pb 6p, Np 6d and S 3p. A shell may have gaps between its marks, so its centre is a mean and needn't be a level. Weight in a distant band can pull a mark far out, and the centre too.", "In reality the 5f states of Np are much changed by spin–orbit coupling and by correlation, which are left out, so their figures are only a rough guide.", "The shares of the highest filled and the lowest empty state are means over any states that are degenerate with them. Those within 0.3 eV can differ, since a flatter band nearby can outweigh that state.", "The rest of the states lies in shells that aren't named, such as most elements' outer s, or in no orbital, as between the atoms. Most metals' empty p shells aren't projected on, so their neighbours' counts and shares take in part of that weight.", "The d shell of Np is wide enough to take in part of the neighbours' states, so its weight in the filled states can be too high.", "These states are calculated without spin–orbit coupling, which would split Pb 6p.", "The remaining notes are on the crystal's structure and ground state.", "A partly filled 5f shell has several states in r²SCAN, and a calculation can end in one that is up to 0.1 eV per atom above the lowest, with another gap and another ranking of the magnetic orders.", "The ground state's moments on neptunium are the spins alone, without the orbital moments that spin–orbit coupling brings. The real moments on neptunium, and their order, may be quite different, or they may vanish.", "r²SCAN puts the filled 5f levels of neptunium too high and the empty ones too low, so the real gap may be much wider than r²SCAN's.", "r²SCAN+rVV10 can choose the wrong magnetic order, or give one to a crystal that really has none."], "caution": "The crystal's structure or ground state is in some doubt; see the notes after the results.", "values": {"filled_shells": {"Pb 6s": {"electrons_per_atom": 1.9, "centre_eV": -7.15, "lower_mark_eV": -9.7, "upper_mark_eV": -1.6}, "Pb 6p": {"electrons_per_atom": 1.5, "centre_eV": null, "lower_mark_eV": null, "upper_mark_eV": -1.8}, "Np 6d": {"electrons_per_atom": 2.2, "centre_eV": null, "lower_mark_eV": null, "upper_mark_eV": -1.7}, "Np 5f": {"electrons_per_atom": 3.9, "centre_eV": -1.09, "lower_mark_eV": -2.3, "upper_mark_eV": -0.5}, "S 3p": {"electrons_per_atom": 4.6, "centre_eV": -2.52, "lower_mark_eV": -4.4, "upper_mark_eV": -1.2}}, "shares_within_0.3_eV_of_the_valence_band_top_percent": {"Np 5f": 43, "S 3p": 41, "Pb 6s": 10, "Pb 6p": 3, "Np 6d": 1, "the rest": 2}, "shares_within_0.3_eV_of_the_conduction_band_bottom_percent": {"Np 5f": 84, "S 3p": 8, "Np 6d": 3, "Pb 6p": 2, "the rest": 3}, "shares_of_the_highest_filled_state_percent": {"S 3p": 56, "Np 5f": 26, "Pb 6s": 15, "the rest": 2}, "shares_of_the_lowest_empty_state_percent": {"Np 5f": 86, "S 3p": 5, "Np 6d": 4, "Pb 6p": 3, "the rest": 2}, "other_spins_edge_below_the_valence_band_top_eV": 0.36, "other_spins_edge_above_the_conduction_band_bottom_eV": 0.65, "top_and_bottom_have_opposite_spins": false}, "structure": {"cell": {"a": 7.318, "b": 12.31, "c": 4.099}, "sites": [["Pb", "4g", 0.1074, 0.3272, 0], ["Np", "2b", 0, 0, 0.5], ["S", "4g", 0.2357, 0.0425, 0], ["S", "4h", 0.1274, 0.7969, 0.5]], "relaxed_in": "r²SCAN+rVV10", "starting_structure": "a calculated one from the Alexandria database"}, "ground_state": {"method": "r²SCAN+rVV10", "program": "our DFT code", "energy_above_hull_meV_per_atom": 17, "magnetic_order": "ferromagnetic", "kind_of_order_is_decided_in_this_method": false}, "notes_on_the_results": {"notes": ["Part of Pb 6p lies far down, among the s bands, which pull its lower mark down to −12.4 eV, and can pull its centre too, which comes out at −4.38 eV, so neither is given as a value.", "Part of Np 6d lies far down, among the s bands, which pull its lower mark down to −12.5 eV, and can pull its centre too, which comes out at −4.72 eV, so neither is given as a value.", "The remaining notes are on the crystal's structure and ground state.", "The magnetic order is undecided, since the lowest states are too close to rank with confidence.", "The gap depends on the order: in r²SCAN+rVV10 and on the same k-points, another state, with opposed spins and no net moment, has a gap that is 0.11 eV wider."]}, "run_times": {"this_property": ["Our DFT code, r²SCAN+rVV10 single point with density of states (14 atoms, 84 k-points, 560-point k-mesh for the density of states, spin-polarised): 2.3 min on 16 vCPUs (Intel Xeon)."]}}